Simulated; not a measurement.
{"formula": "TlCaGaO4", "space_group": "Cmcm", "property": "relaxed structure and formation energy", "method": {"name": "r²SCAN", "program": "dft", "known_error": "On oxides and halides in our tests, it missed measured formation enthalpies by 0.07 eV per atom and volumes by 1% on average. Its competing phases and elements may have used any of our builds. Put on one zero, their energies agreed within 0.13 meV per atom in nine of ten, but about one magnetic run in fifty ended in another state."}, "notes": ["A learned potential took the relaxation's first steps, and DFT finished it. No distortion of lower symmetry was looked for, except any that an order of spins or orbitals brings, so the crystal may be unstable against one.", "The values with spin–orbit coupling rest on a further run, with no atom moved. All the others leave it out.", "The hull is built from a list of measured and predicted phases of these elements, in the same method. Most of those were relaxed by a learned potential and then loosely by DFT, which in a few left the potential's cell as it was.", "Without spin–orbit coupling, which lowers free atoms of Tl, Pb, Bi and Po, the cohesive energy is too high.", "A label such as O1 counts that element's sites, in the structure's order.", "The formation energy is relative to hcp Tl, fcc Ca, α-Ga and O₂ molecules.", "Our list of phases has no other structure of this formula, so none was compared.", "The gap in r²SCAN is typically 20 to 30% too narrow, by our tests."], "values": {"formation_energy_eV_per_atom": -1.939, "energy_above_hull_meV_per_atom": 42, "cohesive_energy_eV_per_atom": 4.56, "band_gap_eV": 1.12, "gap_is_direct": true, "least_direct_gap_eV": 1.12, "density_g_per_cm3": 6.35, "volume_Å3_per_atom": 14.13, "magnetic_order": "none", "formation_energy_with_spin_orbit_eV_per_atom": -1.93, "band_gap_with_spin_orbit_eV": 1.14, "least_direct_gap_with_spin_orbit_eV": 1.14, "dimensions_of_bonding": 3, "is_polar": false, "nearest_neighbours_Å": {"Ga–O": 1.84, "Tl–O": 2.11, "Ca–O": 2.34}, "neighbours": {"Tl": "4 O (2 at 2.11 and 2 at 2.27 Å) [TlO₄, with angles of 77, 109 and 130°]", "Ca": "6 O (2 at 2.34 and 4 at 2.35 Å) [CaO₆ octahedron]", "Ga": "4 O (2 at 1.84 and 2 at 1.86 Å) [GaO₄ tetrahedron, angles 98 to 114°]", "O1": "1 Ga at 1.84 Å, 1 Tl at 2.11 Å and 1 Ca at 2.34 Å", "O2": "1 Ga at 1.86 Å, 1 Tl at 2.27 Å and 2 Ca at 2.35 Å"}, "shortest_distances_of_other_pairs_Å": {"Tl–Ga": 2.99, "Ca–Ca": 3.36, "Tl–Ca": 3.64, "Ca–Ga": 3.74}, "lowest_mixture_of_other_formulas": [{"formula": "Ca3Ga4O9", "space_group": "Cmm2", "share_of_atoms": 0.571, "formation_energy_eV_per_atom": -2.57, "structure_is_from": "the Materials Project"}, {"formula": "Tl2CaO4", "space_group": "Cmcm", "share_of_atoms": 0.25, "formation_energy_eV_per_atom": -1.493, "structure_is_from": "the Materials Project"}, {"formula": "Tl2O3", "space_group": "Ia-3", "share_of_atoms": 0.179, "formation_energy_eV_per_atom": -0.783, "structure_is_from": "the Materials Project"}], "energy_above_that_mixture_meV_per_atom": 42}, "structure": {"cell": {"a": 6.083, "b": 9.683, "c": 6.717}, "sites": [["Tl", "4c", 0, 0.3331, 0.25], ["Ca", "4a", 0, 0, 0], ["Ga", "4c", 0, 0.6423, 0.25], ["O", "8f", 0, 0.2403, 0.5343], ["O", "8g", 0.2314, 0.5164, 0.25]], "relaxed_in": "r²SCAN", "before_relaxation": {"source": "a calculated one from the Alexandria database", "space_group": "Cmcm", "cell": {"a": 6.169, "b": 9.826, "c": 6.786}, "sites": [["Tl", "4c", 0, 0.3358, 0.25], ["Ca", "4a", 0, 0, 0], ["Ga", "4c", 0, 0.6433, 0.25], ["O", "8f", 0, 0.2394, 0.5337], ["O", "8g", 0.2316, 0.5175, 0.25]]}}, "notes_on_the_results": {"notes": ["Through its 4 O, Tl shares an edge with 1 Ga, and corners with 6 Ca and 2 Ga. Through its 6 O, Ca shares edges with 2 Ca, and corners with 6 Tl and 6 Ga. Through its 4 O, Ga shares an edge with 1 Tl, and corners with 2 Tl and 6 Ca.", "No moments survive from a start with parallel spins.", "The band gap is direct, at Γ."]}, "run_times": {"relaxation_and_ground_state": ["The learned potential PET-MAD, first guess at the structure, which DFT may not use (14 atoms): 18 s on 4 vCPUs (Intel Xeon).", "r²SCAN single point, 3 runs (14 atoms): from 11 s (36 k-points) to 19 s (48 k-points, spin-polarised) on 4 vCPUs (Intel Xeon), summing to 48 s.", "r²SCAN relaxation (14 atoms, 48 k-points, 5 steps): 21 s on 4 vCPUs (Intel Xeon).", "r²SCAN single point with band energies (14 atoms, 48 k-points, bands at 77 k-points): 9 s on 16 vCPUs (Intel Xeon).", "r²SCAN single point with band energies (14 atoms, 48 k-points, bands at 15 k-points): 13 s on 4 vCPUs (Intel Xeon).", "r²SCAN+SOC single point with band energies (14 atoms, 36 k-points, bands at 10 k-points): 8 s on 16 vCPUs (Intel Xeon).", "Together these used 11 vCPU-minutes."]}}